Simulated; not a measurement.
{"step": "Ir(Me-amd)(CO)2* → Ir(CO)2* + Me-amd*", "covered_by": "NH*, 9 in the cell, or 5.6 a nm²", "abbreviations": {"Me-amd": "N,N'-dimethylacetamidinate, C4H9N2"}, "face": "Ir(111)", "about": "Part of a network of reactions for the thermal atomic layer deposition of Ir on itself. The slab was cut from the crystal at rev-vdW-DF2's lattice (a = 3.859 Å), and is 11.1 Å thick, with its lowest 67% of atoms held. In rev-vdW-DF2's tests of this slab with Cl, CO and an adatom, a finer k-mesh than the energies' moved an energy of adsorption by up to 0.02 eV (1.0%), a wider cell (where the site was the same) by 0.05 eV (2.3%), and more held layers by 0.06 eV (2.9%), where the percentages are of those energies' mean size.", "method": "Plane-wave PAW DFT in our DFT code. rev-vdW-DF2 made the structures and vibrations, from starts that learned potentials proposed, and r²SCAN+rVV10, optB88-vdW and RPBE are single points on those structures. optB88-vdW is close kin to rev-vdW-DF2, so their agreement shows little. RPBE has no dispersion, so it binds large fragments too weakly, to the slab and to each other. A star marks what is adsorbed. Energies are electronic, with no zero-point energy unless they say so. PET-MAD ran with D3 dispersion. The slab is Ir150, with its lowest 100 atoms held, in a cell of 1.61 nm² by 30 Å, with a dipole correction. Its k-mesh is 2×2 shifted for structures and 3×3 shifted for energies, which are extrapolated from a Gaussian smearing of 0.2 eV. Each energy had a search for lower electronic states. rev-vdW-DF2's also tested for a magnet, and the other methods have spin only where it found one. In a bond or a structure the slab's atoms are marked (s) and the layer's (l), and z is from the slab's highest atom under the layer alone. Atoms count as bonded within 1.22 times the sum of their covalent radii plus 0.1 Å, and hollows of different stacking aren't told apart. Wavenumbers are with the slab held still, so by the reduced mass the stretch of a bond to one of its atoms is too low, by up to about half where that atom is much the lighter. The layer is held still too, so the stretch of a heavy atom's bond to one of its light atoms can be several times too low. The layer's copies are spectators, and whatever the equation names is added to them. Every structure has that same count, which stay whole on the slab but are arranged anew, and its energy is taken against the layer alone, as its own search arranged it, which needn't be the lowest way. What is added can squeeze the spectators into the rest of a small cell, which can cost more than on a wide face at this coverage. Only a metal atom that is added, bare or in a complex, may bond to spectators, and not if one of its ligands is their like. Any other bond to one counts as another species, and so as another step. Whether such a layer would form, or last at a process's temperature, isn't tested here. Each reactant and product is at its lowest found, in a cell of its own with the whole layer. But Ir(Me-amd)(CO)2* was sought by landing the free molecule, so a lower form may lie behind a barrier. A path may pass through such a form, and the values still count from the given one.", "the_layer_alone_in_rev-vdW-DF2": {"copies_by_their_bonds": {"N to 3 Ir": 9}}, "search": "The learned potential PET-MAD began 32 scans, tried tops in 128 further arrangements of the spectators, and refined the lowest. DFT tried 3 of its lowest paths, and a lower one may exist. Moves between sites, of the spectators too, are taken to be faster than the step.", "known_errors": ["Against 15 barriers of small molecules on Ru, Rh, Ir and NiAl, derived from measurements (three are those of functionals that match molecular beams, one of them RPBE), the mean absolute error was 0.41 eV (46% of the mean size) in rev-vdW-DF2, 0.50 (55%) in r²SCAN+rVV10, 0.35 (39%) in optB88-vdW and 0.16 (18%) in RPBE. On average rev-vdW-DF2 put the 7 from the gas 0.56 eV (77%) too low, the 5 splittings on the surface 0.29 eV (31%) too low and the 3 recombinations 0.28 eV (22%) too high. In rev-vdW-DF2, 29 differences between them of over 0.2 eV (0.87 on average) were 58% off, and 86% had the right sign. So rev-vdW-DF2 missed our pass mark (0.2 eV and 25%, with differences under 50% off and 85% right in sign). RPBE met it. Trends between faces are barely tested. No measured case had a halogen, a precursor or a large ligand, or was on Mo or a silicide.", "In all 26 whole reactions that were checked against tabulated enthalpies (of metal halides, carbonyls and RuO₄), all four methods put the way from the gaseous precursor to the film too far uphill, by a mean 1.6 to 1.9 eV a molecule (47% to 57% of the mean size). Their spread doesn't show this error, and how it's shared among the steps is unknown.", "That check is of clean faces. Among spectators only two values were checked, water's binding among O on Ru and CO's barrier to burning among O on Rh (with 0.44 of a layer, against the measured 0.5), and the mean absolute error was 0.18 eV (20% of the mean size) in rev-vdW-DF2, 0.33 (37%) in r²SCAN+rVV10, 0.18 (21%) in optB88-vdW and 0.27 (30%) in RPBE. These are too few for a pass.", "A lower arrangement may exist. A fragment that is no step's reactant has seldom had such a start.", "Of 161 random states and tops on covered faces, a search twice as long from another seed found one lower by over 0.1 eV for 29 (18%), by 1.12 eV at most, and only a higher one for 25. It found one for 1 of the 2 that had none.", "In 14 random cases with no spin in the narrower cells, VASP's r²SCAN+rVV10 gave the saddles' heights over their two ends within 0.008 eV of this program's on average (1.0% of their mean size), and 0.04 eV at worst."], "outcome": "The top is a saddle that was converged on DFT's forces, with a negative curvature along its mode. DFT relaxations from its two sides gave the structures before and after it. Those could stop at 0.05 eV/Å, so either may be a shelf and no true minimum.", "top_above_the_reactants_eV": {"covered": {"rev-vdW-DF2": 0.4, "r²SCAN+rVV10": 0.38, "optB88-vdW": 0.38, "RPBE": 0.28, "range": "0.12 eV, 33% of their mean size (0.02 eV without RPBE)"}, "clean": {"rev-vdW-DF2": 0.31, "r²SCAN+rVV10": 0.24, "optB88-vdW": 0.33, "RPBE": 0.81}}, "top_above_the_free_molecule_eV": {"covered": {"r²SCAN+rVV10": -2.75, "optB88-vdW": -2.06, "RPBE": 0.78, "signs": "differ, but only by RPBE's"}, "clean": {"rev-vdW-DF2": -3.08, "r²SCAN+rVV10": -3.71, "optB88-vdW": -3.03, "RPBE": -0.65}}, "rise_of_the_top_from_the_clean_face_eV": {"r²SCAN+rVV10": 0.96, "optB88-vdW": 0.97, "RPBE": 1.43, "signs": "agree"}, "entrance": "PET-MAD pressed the molecule through the layer onto the slab and lifted it off in several ways, and DFT relaxed only the highest point of the lowest one or two, with the height of its centre held and springs that keep its bonds from stretching far, which can raise it. A point whose layer then moved by over 0.8 Å is passed over, so the easiest way in may be lower. It lay 3.1 Å from the slab, and at -0.62 eV against the free molecule in rev-vdW-DF2. So no clear barrier over the gas was seen, but the potential may hide one further in.", "rates": {"about": "By transition-state theory, at kT/h over the highest in free energy of the top and the two sides, with no tunnelling, diffusion or count of equivalent paths. Where two fragments meet, a constant is per site, and is to be multiplied by both coverages. The adsorbate's atoms vibrate harmonically on a rigid slab, with imaginary modes and those under 50 cm⁻¹ raised to that, which understates the entropy of what is loosely bound. They leave out the layer's own vibrations and the entropy of its arrangements. The products apart have no energy here, so no rise to them is counted.", "°C": [200, 300, 400], "forward": {"rev-vdW-DF2_zero_point_change_to_the_top_eV": -0.05, "rev-vdW-DF2_prefactor_over_the_top_at_300_°C_per_s": "3.6e+13", "log10_rate_constant_per_s": {"rev-vdW-DF2": [9.7, 10.4, 10.9], "r²SCAN+rVV10": [9.9, 10.6, 11.1], "optB88-vdW": [9.9, 10.6, 11.1], "RPBE": [11.0, 11.5, 11.9], "range": [1.3, 1.1, 1.0], "range_without_RPBE": [0.2, 0.2, 0.2]}}, "from_the_gas": {"about": "Of an ideal gas that is trapped at every collision, and then either leaves or takes this step, on 15 sites a nm². It assumes a free way to where the path begins, which may be a ready hole in the layer, so the real chance may be orders of magnitude lower.", "collisions_per_site_and_s_at_10_Pa": [4400.0, 4000.0, 3700.0], "log10_chance_per_collision_if_the_way_in_is_free": {"rev-vdW-DF2": [0.0, 0.0, 0.0], "r²SCAN+rVV10": [0.0, 0.0, 0.0], "optB88-vdW": [0.0, 0.0, 0.0], "RPBE": [-17.6, -16.0, -14.9], "range": [17.6, 16.0, 14.9], "range_without_RPBE": [0.0, 0.0, 0.0]}}}, "in_rev-vdW-DF2": {"apart": {"Ir(Me-amd)(CO)2*": "Ir to 1 Ir; N to 1 Ir (×2); C to 1 Ir"}, "along_the_path": {"before": {"eV_against_the_top_on_the_structures_mesh": -0.03, "parting_Ir1–N12_Å": 2.18, "bonded": "Ir to 2 Ir; N to 1 Ir (×2); C to 1 Ir"}, "top": {"eV_against_the_top_on_the_structures_mesh": 0.0, "parting_Ir1–N12_Å": 2.32, "bonded": "Ir to 2 Ir; N to 1 Ir (×2); C to 1 Ir"}, "after": {"eV_against_the_top_on_the_structures_mesh": -0.57, "parting_Ir1–N12_Å": 3.51, "bonded": "Ir to 3 Ir; N to 1 Ir (×2); C to 1 Ir"}}, "at_the_top": {"bonds_to_the_slab_Å": {"Ir1–Ir(s)": [2.58, 2.8], "N6–Ir(s)": [2.1], "N12–Ir(s)": [2.14], "C17–Ir(s)": [2.0]}, "own_bonds_Å": {"C2–N6": 1.47, "N6–C7": 1.32, "C7–C8": 1.51, "Ir1–N12": 2.32, "C7–N12": 1.38, "N12–C13": 1.47, "Ir1–C17": 2.0, "C17–O18": 1.2, "Ir1–C19": 1.82, "C19–O20": 1.18}, "bader_charge_e": -0.65, "bader_charges_e": {"Ir1": 0.34, "C2": 0.31, "N6": -1.06, "C7": 0.95, "C8": 0.02, "N12": -1.02, "C13": 0.31, "C17": 0.78, "O18": -1.12, "C19": 0.82, "O20": -1.16}, "work_function_eV": {"the_layer_alone": 3.59, "with_it": 3.64}, "wavenumbers_cm-1": "54i 39 61 71 78 95 109 115 127 157 176 191 234 236 262 270 311 344 387 395 410 424 462 477 489 505 522 550 617 795 954 991 1013 1080 1084 1100 1113 1131 1293 1347 1370 1385 1402 1414 1418 1434 1445 1460 1506 1718 1864 2897 2902 2960 2961 2970 2986 2995 3009 3075", "to_the_nearest_spectators_Å": ["H15–H(l) 2.33", "O20–H(l) 2.38", "H4–N(l) 2.89"], "structure_Å": "Ir1 0.00 0.00 2.11; C2 -3.68 -1.82 2.76; H3 -3.14 -1.91 3.72; H4 -3.51 -2.75 2.19; H5 -4.76 -1.74 2.94; N6 -3.17 -0.70 1.96; C7 -2.72 0.35 2.62; C8 -3.14 0.61 4.05; H9 -3.89 -0.10 4.39; H10 -3.57 1.62 4.13; H11 -2.28 0.56 4.74; N12 -1.92 1.29 2.01; C13 -1.70 2.54 2.76; H14 -1.31 2.35 3.77; H15 -2.63 3.13 2.82; H16 -0.95 3.14 2.21; C17 1.27 1.53 1.92; O18 1.86 2.11 2.78; C19 0.83 -1.33 3.05; O20 1.39 -2.19 3.61; Ir(s) -0.49 -0.89 -0.26; Ir(s) 0.91 1.53 -0.05; Ir(s) -3.20 -0.89 -0.13; Ir(s) -1.89 1.48 -0.13; H(l) -3.23 5.29 2.17; H(l) 2.16 -3.90 2.14; N(l) -5.88 -3.97 1.10"}}, "notes": ["In RPBE the reactant lies above the free molecule at this structure, so barriers and rates from that state mean little there."], "run_times": ["a search for a fragment's layers with the learned potential PET-MAD (200 atoms): 5,851 s on 16 vCPUs (AMD EPYC).", "anneals by molecular dynamics, and relaxations with a learned potential, and not DFT (168 atoms): 184 s on one shared H100.", "relaxations with a learned potential, and not DFT (168 atoms): 2 s on one shared H100.", "rev-vdW-DF2 relaxation of a slab in our DFT code, 5 runs (168 atoms): 209 to 295 s each on 16 vCPUs (AMD EPYC).", "a run of our DFT code that needed more memory, 3 runs (168 to 188 atoms): 270 to 415 s each on 16 vCPUs (AMD EPYC, Intel Xeon).", "rev-vdW-DF2 single point on a slab in our DFT code, with a search for lower electronic states, 3 runs (168 to 188 atoms): 911 to 1,170 s each on 32 vCPUs (AMD EPYC).", "a search for a fragment's poses with the learned potential PET-MAD (170 atoms): 3,272 s on 16 vCPUs (AMD EPYC).", "a search for a step's saddles with the learned potential PET-MAD, 2 runs (170 to 188 atoms): 4,184 to 4,895 s each on 16 vCPUs (Intel Xeon).", "a search for a fragment's poses among spectators with the learned potential PET-MAD (188 atoms): 1,558 s on 16 vCPUs (AMD EPYC).", "rev-vdW-DF2 search for a saddle and its ends in our DFT code, with the learned potential PET-MAD choosing the steps (188 atoms): 2,682 s on 16 vCPUs (AMD EPYC).", "r²SCAN+rVV10 single point on a slab in our DFT code, with a search for lower electronic states, 2 runs (168 to 188 atoms): 834 to 860 s each on 16 vCPUs (AMD EPYC).", "optB88-vdW single point on a slab in our DFT code, with a search for lower electronic states, 2 runs (168 to 188 atoms): 265 to 304 s each on 16 vCPUs (AMD EPYC).", "RPBE single point on a slab in our DFT code, with a search for lower electronic states, 2 runs (168 to 188 atoms): 168 to 239 s each on 16 vCPUs (AMD EPYC).", "rev-vdW-DF2 single point on a slab in our DFT code, with a search for lower electronic states (168 atoms): 190 s on 16 vCPUs (Intel Xeon).", "rev-vdW-DF2 force constants of an adsorbate by finite differences in our DFT code, 4 runs (188 atoms): 2,121 to 3,128 s each on 16 vCPUs (AMD EPYC, Intel Xeon)."]}